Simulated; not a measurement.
{"formula": "BaFe2S4", "space_group": "I4/m", "property": "dielectric response", "method": {"name": "r²SCAN finite displacements for the vibrations and the Born charges, by forces and Berry phases, and PBEsol+U (U = 3.5 eV on Fe) perturbation theory for the electronic permittivity, at 0 K, in its magnetic order", "program": "dft", "known_error": "In our tests on magnetic insulators, nearly all with a U, PBEsol's electronic permittivity on its own structures was typically 17% above the measured one (17 crystals, whose mean errors ran from 5 to 40%), and in CrN, where it stood in as it does here, both permittivities were about 35% above those of one measured film."}, "notes": ["The indices and the reflectance, at normal incidence, hold well below the gap and above the vibrations, and the polarisability is by Clausius and Mossotti's relation. A single permittivity is a mean over directions, and the single index and the reflectance follow from the mean electronic permittivity. The principal indices are listed lowest first, and the birefringence is their spread.", "Tensors have x along a and y in the plane of a and b, and a Born tensor is that of the atom at its site's listed position, with a row for each direction of the field.", "The listed frequencies are harmonic, at Γ and transverse, with each degenerate set given once, and a negative one is imaginary. Stability away from Γ wasn't calculated.", "The remaining notes are on the crystal's structure and ground state.", "A real form can lie above another if it is made at high pressure or temperature. DFT can also misrank two forms, as r²SCAN puts rutile above anatase, and hcp Co above bcc.", "r²SCAN can choose the wrong magnetic order, or give one to a crystal that really has none."], "caution": "Some of these results are doubtful; see the notes after them.", "values": {"static_permittivity": null, "electronic_permittivity": 8.38, "ionic_permittivity": null, "refractive_index": 2.9, "principal_refractive_indices": [2.671, 2.671, 3.298], "birefringence": 0.627, "reflectance_below_the_gap": 0.237, "electronic_polarisability_Å3_per_formula_unit": 27.3, "static_permittivity_tensor": null, "electronic_permittivity_tensor": [[7.13, 0, 0], [0, 7.13, 0], [0, 0, 10.9]], "born_charges_e": [{"site": "Ba", "mean": 3.11, "tensor": [[3.33, -0.01, 0], [0.01, 3.33, 0], [0, 0, 2.67]]}, {"site": "Fe", "mean": 1.56, "tensor": [[1.22, -0.03, 0], [0.03, 1.22, 0], [0, 0, 2.25]]}, {"site": "S", "mean": -1.56, "tensor": [[-1.72, 0.56, 0], [0.53, -1.17, 0], [0, 0, -1.79]]}], "infrared_active_frequencies_cm-1": [-27, 76, 179, 315, 381], "permittivity_that_each_adds": null, "other_optical_frequencies_cm-1": [124, 130, 184, 245, 274, 310, 366, 400], "highest_polar_longitudinal_frequency_cm-1": 398}, "structure": {"cell": {"a": 7.752, "c": 5.351}, "sites": [["Ba", "2a", 0, 0, 0], ["Fe", "4d", 0, 0.5, 0.25], ["S", "8h", 0.1945, 0.3801, 0]], "relaxed_in": "r²SCAN", "starting_structure": "a calculated one from the Materials Project"}, "ground_state": {"method": "r²SCAN", "program": "dft", "energy_above_hull_meV_per_atom": 9, "magnetic_order": "antiferromagnetic"}, "notes_on_the_results": {"notes": ["Perturbation theory here doesn't take r²SCAN with spin, so the electronic permittivity is PBEsol+U's, on the same structure. HSE06 gave no electronic permittivity. The response to a field didn't converge with the k-points of our usual mesh, and no finer one was run. So PBEsol stood in for HSE06, with a U of 3.5 eV on Fe. In our tests PBEsol+U's value was 8 to 34% above HSE06's in seven magnets, and 81% in one with a narrow gap, so it doesn't compare well with another crystal's in HSE06.", "The static permittivity is too unsure to count as a result. A vibration at Γ is imaginary, at 27i cm⁻¹, so in r²SCAN the crystal would distort, unless zero-point motion or heat holds it. The ions' response holds only at a minimum. Moving the atoms along the vibration at 27i cm⁻¹ would lower the space group to I4. From the electrons and the real vibrations alone, the static permittivity would be 14.5 in the plane of a and b and 12.6 along c, with a mean of 13.8.", "The lowest optical vibration's kinetic energy is 64% Ba, 20% S and 17% Fe, and the highest one's 55% S and 45% Fe.", "With so narrow a gap the electronic permittivity can be far off.", "Whether it has a gap depends on its magnetic state, since it is a metal in at least one other that was tried.", "The structure's symmetry forbids piezoelectricity.", "For comparison, the crystal was relaxed again and calculated wholly in PBEsol, with a U of 3.5 eV on Fe. Its volume there is 4.2% smaller. That gives a mean electronic permittivity of 9.17 and no firm static one, with the lowest vibration at 33i cm⁻¹. That relaxation, and any run in PBEsol with phonons or Berry phases, count in this record's times, but not in its values.", "A separate calculation in HSE06, on the structure that is given, and free to go on to a finer k-mesh, gave a mean electronic permittivity of 6.32.", "The remaining notes are on the crystal's structure and ground state.", "The crystal lies 9 meV per atom above another structure of this formula, one from the Materials Project in space group I422.", "Without a U, the gap in r²SCAN of a compound with moments on an open d shell can be several times too narrow."]}, "run_times": {"this_property": ["r²SCAN finite-difference Γ-point phonons with their ground state (7 atoms, 96 k-points, spin-polarised): 2.2 min on 16 vCPUs (AMD EPYC).", "r²SCAN single point with Berry-phase polarisation, 3 runs (7 atoms, 6×6×6 k-mesh, spin-polarised): 57 to 87 s each on 4 vCPUs (AMD EPYC), summing to 3.4 min.", "r²SCAN single point with Berry-phase polarisation, 6 runs (7 atoms, 6×6×6 k-mesh, spin-polarised): 33 to 47 s each on 16 vCPUs (AMD EPYC), summing to 4.0 min.", "HSE06 single point (7 atoms, 32 k-points, spin-polarised): 22 s on 16 vCPUs (AMD EPYC).", "HSE06 DFPT permittivity and Born charges with their ground state (7 atoms, 32 k-points, spin-polarised): 13 min on 16 vCPUs (AMD EPYC).", "PBEsol+U single point, 3 runs (7 atoms, spin-polarised): from 10 s (81 k-points) to 17 s (256 k-points) on 4 vCPUs (AMD EPYC), summing to 42 s.", "PBEsol+U single point with band energies, 7 runs (7 atoms, 256 k-points, spin-polarised): from 20 s (bands at 15 k-points) to 33 s (bands at 62 k-points) on 4 vCPUs (AMD EPYC), summing to 3.0 min.", "PBEsol+U DFPT permittivity and Born charges with their ground state (7 atoms, 32 k-points, spin-polarised): 75 s on 4 vCPUs (AMD EPYC).", "PBEsol+U DFPT permittivity and Born charges with their ground state (7 atoms, 96 k-points, 384-point k-mesh for the field's response in a reduced basis, 640-point k-mesh for the sum of the electric susceptibility, spin-polarised): 1.7 min on 16 vCPUs (AMD EPYC).", "PBEsol+U relaxation (7 atoms, 81 k-points, spin-polarised, 6 steps): 16 s on 4 vCPUs (AMD EPYC).", "PBEsol+U DFPT Γ-point phonons, permittivity and Born charges with their ground state (7 atoms, 160 k-points, 640-point k-mesh for the field's response in a reduced basis, 1,536-point k-mesh for the sum of the electric susceptibility, spin-polarised): 4.0 min on 16 vCPUs (AMD EPYC).", "Together these used 7.3 vCPU-hours."]}}